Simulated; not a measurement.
{"material": "Pd₅In₃ on ZnO(0001)", "family": "contacts to zinc oxide and gallium oxide", "design": {"semiconductor": "ZnO", "face": "(0001)", "contact": "Pd5In3"}, "name": "Pd₅In₃ on ZnO(0001)", "semiconductor": "ZnO", "semiconductor_face": "(0001)", "contact": "Pd5In3", "contact_structure": "relaxed from COD 1539292", "contact_space_group": "Pbam", "spin": "none, so any magnetic order is left out", "terminating_element": null, "segregated_element": null, "method": "Periodic cells of alternating semiconductor and contact, each with two interfaces and its own orientation of the contact, which takes the strain. The learned potential PET-MAD chose each cell's endings and arrangement. Our DFT code then relaxed all but the semiconductor's middle in r²SCAN (PAW, 480 eV). A barrier joins r²SCAN's Fermi level to the bulk's HSE06 band edges through the electrostatic potential in that middle, with spin–orbit coupling in the valence edge. It is the named face's, and the interface energy is the mean of that face's and the opposite one's. The interface energy is against the bulk semiconductor and the strained contact, whose strain energy is the learned potential's, at the chemical potentials given, and against the pure element for any added atoms. A relaxation has settled once its forces are under 0.12 eV/Å and the next step promises under 0.03 eV, or once they are under 0.35 eV/Å and two steps have gained under 0.03 eV.", "check_against_measurements": {"summary": "This method failed its comparison with measurements on such contacts. Against published electron barriers of 28 contacts on ZnO and β-Ga₂O₃, it was 0.57 eV off (root mean square), and 0.28 eV too low on average. The difference between two contacts was 0.75 eV off, which is worse than the 0.25 eV of predicting none, as it makes barriers vary with the metal far more than measured ones do. Compounds and interface energies are unchecked. That comparison came before the search was made to favour stoichiometric faces, and a rerun of most of its cases was still worse than predicting none. The calculated gaps of ZnO and β-Ga₂O₃ are only 2.50 and 4.19 eV, against a measured 3.35 (as quoted in Allen's thesis, University of Canterbury, 2008) and 4.88 (as quoted by Mock et al., Physical Review B 96, 245205, 2017), so hole barriers are probably too low. So these values are this method's, and aren't known to be a real contact's.", "properties": {}}, "notes": ["with one cell, the barrier is that of the arrangement found, and another search could give a different one", "on this polar face the barrier is rough, as the potential's slope in the semiconductor's middle is followed in a straight line to the face", "every interface is clean and at 0 K; the search lets the outer 3 to 4 Å of each crystal mix, which for a reactive metal can take up most or all of the contact, as that may be only 11 Å thick", "the search is short and can miss the lowest arrangement, and the barriers have no image lowering or band bending", "the k-mesh is shifted to leave out the zone's centre, so states at a band's very edge aren't sampled; a negative barrier means that the Fermi level lies in the band, and its size is rough", "VASP supplied the band edges' small steps from the k-mesh to the true extrema, and the spin–orbit shift", "the search could add or remove outer atoms, so the element that meets the contact needn't be the one that usually ends this face"], "caution": "Some of these results are doubtful; see the notes after them.", "electron_barrier_eV": 0.15, "hole_barrier_eV": 2.35, "hse06_band_gap_eV": 2.5, "interface_energy_J_per_m2": 0.92, "values_are": "means over the cells", "cells_without_a_result": 0, "barrier_standard_error_eV": 0.27, "barrier_standard_error_is": "from the 0.27 eV by which such a contact's cells usually scatter", "chemical_potentials_against_the_elements_eV": {"Zn": -1.64, "O": -1.64, "Pd": -0.47, "In": -0.78}, "cells": [{"contact_face": "(010)", "contact_strains_percent": [1.7, -0.9], "area_angstrom2": 72.7, "formula": "In35O72Pd57Zn70", "electron_barrier_eV": 0.15, "hole_barrier_eV": 2.35, "interface_energy_J_per_m2": 0.92, "rough_electron_barrier_at_the_opposite_face_eV": 0.32, "k_mesh": [6, 2, 1], "largest_force_eV_per_angstrom": 0.055, "relaxation_settled": true, "thickest_mixed_layer_angstrom": 0.0, "contact_atoms": 92, "contact_atoms_over_3.6_angstrom_from_the_semiconductors": 72, "structure_from_the_learned_potential": {"lattice_angstrom": [[0.0, 5.61, 0.0], [-12.955, 0.0, 0.0], [1.609, 0.729, 44.861]], "species": ["Pd", "Pd", "Pd", "Pd", "Pd", "Pd", "In", "In", "In", "Pd", "Pd", "Pd", "Pd", "Pd", "Pd", "In", "In", "In", "O", "O", "O", "O", "O", "O", "O", "O", "Zn", "Zn", "Zn", "Zn", "Zn", "Zn", "Zn", "Zn", "O", "O", "O", "O", "O", "O", "O", "O", "Zn", "Zn", "Zn", "Zn", "Zn", "Zn", "Zn", "Zn", "O", "O", "O", "O", "O", "O", "O", "O", "Zn", "Zn", "Zn", "Zn", "Zn", "Zn", "Zn", "Zn", "O", "O", "O", "O", "O", "O", "O", "O", "Zn", "Zn", "Zn", "Zn", "Zn", "Zn", "Zn", "Zn", "O", "O", "O", "O", "O", "O", "O", "O", "Zn", "Zn", "Zn", "Zn", "Zn", "Zn", "Zn", "Zn", "O", "O", "O", "O", "O", "O", "O", "O", "Zn", "Zn", "Zn", "Zn", "Zn", "Zn", "Zn", "Zn", "O", "O", "O", "O", "O", "O", "O", "O", "Zn", "Zn", "Zn", "Zn", "Zn", "Zn", "Zn", "Zn", "O", "O", "O", "O", "O", "O", "O", "O", "Zn", "Zn", "Zn", "Zn", "Zn", "Zn", "Zn", "Zn", "O", "O", "O", "O", "O", "O", "O", "O", "Zn", "Zn", "Zn", "Zn", "Zn", "Zn", "In", "In", "Pd", "Pd", "Pd", "Pd", "Pd", "Pd", "In", "In", "In", "Pd", "Pd", "Pd", "Pd", "Pd", "Pd", "In", "In", "In", "Pd", "Pd", "Pd", "In", "In", "In", "Pd", "Pd", "Pd", "Pd", "Pd", "Pd", "In", "In", "In", "Pd", "Pd", "Pd", "In", "In", "In", "Pd", "Pd", "Pd", "Pd", "Pd", "Pd", "In", "In", "In", "Pd", "Pd", "Pd", "Pd", "Pd", "Pd", "In", "In", "In", "Pd", "Pd", "Pd", "Pd", "Pd", "Pd", "In", "In", "In", "Pd", "Pd", "Pd", "In", "In", "In"], "cartesian_positions_angstrom": [[-1.616, 3.525, -15.543], [-5.937, 3.552, -15.518], [-10.25, 3.554, -15.515], [-5.948, 0.775, -15.366], [-10.237, 0.776, -15.365], [-1.616, 0.717, -15.312], [-12.445, 2.068, -14.264], [-3.744, 2.066, -14.264], [-8.094, 2.124, -14.127], [-8.093, 4.811, -14.06], [-12.458, 4.813, -13.99], [-3.734, 4.811, -13.994], [-1.621, 2.904, -12.867], [-10.403, 2.877, -12.82], [-5.791, 2.881, -12.822], [-5.952, 0.042, -12.74], [-10.237, 0.038, -12.742], [-1.622, 0.102, -12.489], [-0.142, 5.596, -10.784], [-3.097, 5.597, -10.784], [-4.881, 2.8, -10.754], [-11.312, 2.799, -10.752], [-1.617, 2.781, -10.689], [-9.784, 0.012, -10.675], [-6.409, 0.013, -10.675], [-8.099, 2.82, -10.764], [-12.914, 1.857, -10.17], [-3.277, 1.859, -10.173], [-8.097, 4.651, -10.179], [-4.734, 4.64, -10.134], [-11.46, 4.639, -10.136], [-9.672, 1.929, -10.104], [-6.523, 1.931, -10.108], [-1.619, 4.559, -9.905], [-12.949, 1.865, -8.169], [-3.245, 1.866, -8.171], [-4.834, 4.679, -8.166], [-11.36, 4.679, -8.167], [-8.097, 4.688, -8.182], [-6.477, 1.88, -8.129], [-9.716, 1.879, -8.126], [-1.619, 4.658, -8.0], [-8.097, 2.824, -7.515], [-6.476, 5.609, -7.546], [-9.719, 5.607, -7.546], [-4.856, 2.808, -7.52], [-11.339, 2.808, -7.519], [-1.62, 2.744, -7.485], [-3.26, 0.023, -7.475], [-12.935, 0.022, -7.475], [-9.716, -0.0, -5.558], [-11.336, 2.808, -5.542], [-6.478, 0.0, -5.558], [-8.097, 2.812, -5.535], [-3.246, 0.004, -5.512], [-4.859, 2.808, -5.542], [0.006, 0.003, -5.511], [-1.62, 2.793, -5.518], [-11.323, 4.673, -4.905], [0.008, 1.874, -4.897], [-8.097, 4.681, -4.913], [-9.714, 1.867, -4.915], [-4.872, 4.673, -4.906], [-6.481, 1.867, -4.915], [-1.62, 4.67, -4.91], [-3.249, 1.874, -4.897], [-11.336, 4.675, -2.929], [0.0, 1.87, -2.929], [-8.097, 4.675, -2.929], [-9.716, 1.87, -2.929], [-4.858, 4.675, -2.929], [-6.478, 1.87, -2.929], [-1.619, 4.675, -2.929], [-3.239, 1.87, -2.929], [-9.716, 0.0, -2.296], [-11.336, 2.805, -2.296], [-6.478, 0.0, -2.296], [-8.097, 2.805, -2.296], [-3.239, 0.0, -2.296], [-4.858, 2.805, -2.296], [0.0, 0.0, -2.296], [-1.619, 2.805, -2.296], [-9.716, 0.0, -0.316], [-11.336, 2.805, -0.316], [-6.478, 0.0, -0.316], [-8.097, 2.805, -0.316], [-3.239, 0.0, -0.316], [-4.858, 2.805, -0.316], [0.0, 0.0, -0.316], [-1.619, 2.805, -0.316], [-11.336, 4.675, 0.316], [0.0, 1.87, 0.316], [-8.097, 4.675, 0.316], [-9.716, 1.87, 0.316], [-4.858, 4.675, 0.316], [-6.478, 1.87, 0.316], [-1.619, 4.675, 0.316], [-3.239, 1.87, 0.316], [-11.336, 4.675, 2.296], [0.0, 1.87, 2.296], [-8.097, 4.675, 2.296], [-9.716, 1.87, 2.296], [-4.858, 4.675, 2.296], [-6.478, 1.87, 2.296], [-1.619, 4.675, 2.296], [-3.239, 1.87, 2.296], [-9.716, 0.0, 2.929], [-11.336, 2.805, 2.929], [-6.478, 0.0, 2.929], [-8.097, 2.805, 2.929], [-3.239, 0.0, 2.929], [-4.858, 2.805, 2.929], [0.0, 0.0, 2.929], [-1.619, 2.805, 2.929], [-9.724, -0.001, 4.914], [-11.345, 2.8, 4.916], [-6.478, -0.01, 4.911], [-8.107, 2.804, 4.913], [-3.232, -0.001, 4.914], [-4.849, 2.804, 4.913], [-0.001, 0.006, 4.917], [-1.611, 2.8, 4.916], [-11.344, 4.668, 5.526], [-0.001, 1.866, 5.562], [-8.106, 4.675, 5.52], [-9.729, 1.867, 5.528], [-4.851, 4.675, 5.52], [-6.478, 1.867, 5.49], [-1.613, 4.668, 5.526], [-3.228, 1.867, 5.529], [-6.478, 1.867, 7.47], [-11.345, 4.657, 7.514], [-1.611, 4.657, 7.514], [-3.232, 1.864, 7.521], [-9.724, 1.864, 7.52], [-8.109, 4.682, 7.512], [-4.847, 4.682, 7.512], [-12.956, 1.861, 7.564], [-4.868, 2.799, 8.076], [-8.09, 2.799, 8.074], [-6.478, 0.008, 8.082], [-3.214, 5.601, 8.114], [-9.743, 5.602, 8.114], [-11.331, 2.806, 8.162], [-1.627, 2.806, 8.163], [-0.001, 5.584, 8.153], [-4.927, 2.805, 10.061], [-8.032, 2.805, 10.059], [-6.479, 0.019, 10.08], [-3.225, 5.604, 10.115], [-9.733, 5.605, 10.115], [-1.682, 2.762, 10.16], [-11.277, 2.763, 10.16], [-0.002, 5.562, 10.132], [-4.902, 4.666, 10.71], [-8.058, 4.666, 10.708], [-0.003, 1.846, 10.772], [-9.611, 1.867, 10.797], [-3.35, 1.865, 10.8], [-6.48, 1.835, 10.845], [-11.259, 4.633, 11.276], [-1.702, 4.632, 11.278], [-8.565, 0.505, 12.825], [-4.391, 0.503, 12.829], [-4.306, 3.337, 12.88], [-8.652, 3.339, 12.881], [-0.001, 0.45, 12.976], [-0.002, 3.286, 13.008], [-2.186, 1.908, 13.811], [-10.771, 1.909, 13.811], [-6.478, 1.977, 13.827], [-10.742, 4.807, 14.178], [-2.213, 4.806, 14.181], [-6.478, 4.844, 14.252], [-12.955, 1.144, 15.6], [-4.309, 1.044, 15.544], [-8.647, 1.043, 15.543], [0.0, 3.953, 15.589], [-4.332, 3.84, 15.546], [-8.625, 3.84, 15.546], [-10.796, 2.793, 16.718], [-2.161, 2.794, 16.718], [-6.479, 2.734, 16.717], [-10.789, 0.082, 17.088], [-2.168, 0.082, 17.088], [-6.479, 0.044, 17.079], [-0.001, 4.314, 18.278], [-4.323, 4.289, 18.25], [-8.635, 4.288, 18.25], [-0.002, 1.498, 18.379], [-4.323, 1.479, 18.352], [-8.636, 1.478, 18.352], [-10.795, 2.88, 19.481], [-2.166, 2.88, 19.481], [-6.481, 2.876, 19.48], [-10.797, 5.589, 19.861], [-2.165, 5.589, 19.861], [-6.481, 5.585, 19.852], [-0.004, 1.061, 21.089], [-4.326, 1.065, 21.077], [-8.638, 1.065, 21.077], [-0.004, 3.864, 21.081], [-4.323, 3.867, 21.074], [-8.64, 3.867, 21.074], [-10.798, 2.15, 22.291], [-2.168, 2.15, 22.29], [-6.483, 2.151, 22.293], [-10.798, 4.858, 22.654], [-2.166, 4.858, 22.654], [-6.482, 4.858, 22.645], [-0.006, 0.642, 23.814], [-4.326, 0.644, 23.806], [-8.641, 0.644, 23.806], [-0.005, 3.446, 23.896], [-4.325, 3.448, 23.902], [-8.64, 3.448, 23.903], [-10.803, 2.043, 25.042], [-2.163, 2.043, 25.042], [-6.484, 2.048, 25.052], [-10.796, 4.946, 25.406], [-2.17, 4.946, 25.404], [-6.483, 4.948, 25.391], [-12.96, 1.04, 26.672], [-4.322, 1.055, 26.649], [-8.643, 1.055, 26.65], [-0.006, 3.85, 26.605], [-4.331, 3.854, 26.622], [-8.635, 3.854, 26.624], [-10.8, 2.772, 27.835], [-2.167, 2.773, 27.835], [-6.483, 2.795, 27.891], [-10.796, 0.068, 28.186], [-2.171, 0.068, 28.183], [-6.483, 0.086, 28.14]]}, "structure_relaxed_in_r2scan": {"lattice_angstrom": [[0.0, 5.61, 0.0], [-12.955, 0.0, 0.0], [1.613, 0.783, 44.887]], "species": ["Pd", "Pd", "Pd", "Pd", "Pd", "Pd", "In", "In", "In", "Pd", "Pd", "Pd", "Pd", "Pd", "Pd", "In", "In", "In", "O", "O", "O", "O", "O", "O", "O", "O", "Zn", "Zn", "Zn", "Zn", "Zn", "Zn", "Zn", "Zn", "O", "O", "O", "O", "O", "O", "O", "O", "Zn", "Zn", "Zn", "Zn", "Zn", "Zn", "Zn", "Zn", "O", "O", "O", "O", "O", "O", "O", "O", "Zn", "Zn", "Zn", "Zn", "Zn", "Zn", "Zn", "Zn", "O", "O", "O", "O", "O", "O", "O", "O", "Zn", "Zn", "Zn", "Zn", "Zn", "Zn", "Zn", "Zn", "O", "O", "O", "O", "O", "O", "O", "O", "Zn", "Zn", "Zn", "Zn", "Zn", "Zn", "Zn", "Zn", "O", "O", "O", "O", "O", "O", "O", "O", "Zn", "Zn", "Zn", "Zn", "Zn", "Zn", "Zn", "Zn", "O", "O", "O", "O", "O", "O", "O", "O", "Zn", "Zn", "Zn", "Zn", "Zn", "Zn", "Zn", "Zn", "O", "O", "O", "O", "O", "O", "O", "O", "Zn", "Zn", "Zn", "Zn", "Zn", "Zn", "Zn", "Zn", "O", "O", "O", "O", "O", "O", "O", "O", "Zn", "Zn", "Zn", "Zn", "Zn", "Zn", "In", "In", "Pd", "Pd", "Pd", "Pd", "Pd", "Pd", "In", "In", "In", "Pd", "Pd", "Pd", "Pd", "Pd", "Pd", "In", "In", "In", "Pd", "Pd", "Pd", "In", "In", "In", "Pd", "Pd", "Pd", "Pd", "Pd", "Pd", "In", "In", "In", "Pd", "Pd", "Pd", "In", "In", "In", "Pd", "Pd", "Pd", "Pd", "Pd", "Pd", "In", "In", "In", "Pd", "Pd", "Pd", "Pd", "Pd", "Pd", "In", "In", "In", "Pd", "Pd", "Pd", "Pd", "Pd", "Pd", "In", "In", "In", "Pd", "Pd", "Pd", "In", "In", "In"], "cartesian_positions_angstrom": [[-1.618, 3.503, -15.566], [-5.934, 3.533, -15.545], [-10.256, 3.533, -15.544], [-5.949, 0.749, -15.365], [-10.241, 0.749, -15.364], [-1.618, 0.702, -15.292], [-12.433, 2.063, -14.27], [-3.758, 2.063, -14.27], [-8.095, 2.093, -14.162], [-8.095, 4.781, -14.068], [-12.45, 4.802, -14.008], [-3.74, 4.802, -14.009], [-1.618, 2.903, -12.871], [-10.366, 2.889, -12.831], [-5.825, 2.89, -12.831], [-5.962, 0.062, -12.749], [-10.229, 0.061, -12.749], [-1.618, 0.088, -12.502], [-0.15, 5.604, -10.787], [-3.088, 5.604, -10.787], [-4.881, 2.805, -10.757], [-11.312, 2.805, -10.758], [-1.619, 2.791, -10.685], [-9.794, 0.013, -10.682], [-6.399, 0.013, -10.683], [-8.097, 2.818, -10.744], [-12.915, 1.862, -10.168], [-3.278, 1.861, -10.168], [-8.096, 4.656, -10.188], [-4.724, 4.643, -10.134], [-11.469, 4.643, -10.135], [-9.677, 1.929, -10.096], [-6.517, 1.929, -10.096], [-1.619, 4.569, -9.897], [-12.949, 1.868, -8.166], [-3.245, 1.868, -8.166], [-4.831, 4.682, -8.164], [-11.363, 4.682, -8.164], [-8.097, 4.693, -8.186], [-6.476, 1.88, -8.119], [-9.718, 1.88, -8.119], [-1.619, 4.664, -7.991], [-8.097, 2.83, -7.518], [-6.475, 5.608, -7.543], [-9.718, 5.608, -7.543], [-4.854, 2.813, -7.516], [-11.34, 2.813, -7.516], [-1.619, 2.749, -7.483], [-3.259, 0.027, -7.468], [-12.934, 0.027, -7.469], [-9.716, -0.002, -5.556], [-11.335, 2.807, -5.539], [-6.478, -0.002, -5.556], [-8.097, 2.811, -5.537], [-3.246, 0.002, -5.507], [-4.859, 2.807, -5.54], [0.008, 0.002, -5.507], [-1.619, 2.791, -5.516], [-11.322, 4.673, -4.901], [0.01, 1.875, -4.893], [-8.097, 4.68, -4.91], [-9.713, 1.866, -4.914], [-4.872, 4.673, -4.902], [-6.481, 1.866, -4.914], [-1.619, 4.67, -4.907], [-3.248, 1.875, -4.893], [-11.336, 4.675, -2.929], [0.0, 1.87, -2.929], [-8.097, 4.675, -2.929], [-9.716, 1.87, -2.929], [-4.858, 4.675, -2.929], [-6.478, 1.87, -2.929], [-1.619, 4.675, -2.929], [-3.239, 1.87, -2.929], [-9.716, 0.0, -2.296], [-11.336, 2.805, -2.296], [-6.478, 0.0, -2.296], [-8.097, 2.805, -2.296], [-3.239, 0.0, -2.296], [-4.858, 2.805, -2.296], [0.0, 0.0, -2.296], [-1.619, 2.805, -2.296], [-9.716, 0.0, -0.316], [-11.336, 2.805, -0.316], [-6.478, 0.0, -0.316], [-8.097, 2.805, -0.316], [-3.239, 0.0, -0.316], [-4.858, 2.805, -0.316], [0.0, 0.0, -0.316], [-1.619, 2.805, -0.316], [-11.336, 4.675, 0.316], [0.0, 1.87, 0.316], [-8.097, 4.675, 0.316], [-9.716, 1.87, 0.316], [-4.858, 4.675, 0.316], [-6.478, 1.87, 0.316], [-1.619, 4.675, 0.316], [-3.239, 1.87, 0.316], [-11.336, 4.675, 2.296], [0.0, 1.87, 2.296], [-8.097, 4.675, 2.296], [-9.716, 1.87, 2.296], [-4.858, 4.675, 2.296], [-6.478, 1.87, 2.296], [-1.619, 4.675, 2.296], [-3.239, 1.87, 2.296], [-9.716, 0.0, 2.929], [-11.336, 2.805, 2.929], [-6.478, 0.0, 2.929], [-8.097, 2.805, 2.929], [-3.239, 0.0, 2.929], [-4.858, 2.805, 2.929], [0.0, 0.0, 2.929], [-1.619, 2.805, 2.929], [-9.726, -0.005, 4.908], [-11.347, 2.795, 4.91], [-6.478, -0.013, 4.902], [-8.109, 2.8, 4.905], [-3.23, -0.005, 4.908], [-4.847, 2.8, 4.905], [-0.0, 0.002, 4.914], [-1.609, 2.795, 4.91], [-11.345, 4.662, 5.534], [-0.0, 1.864, 5.573], [-8.105, 4.673, 5.52], [-9.73, 1.865, 5.534], [-4.851, 4.673, 5.52], [-6.478, 1.866, 5.491], [-1.612, 4.662, 5.534], [-3.226, 1.865, 5.534], [-6.478, 1.867, 7.461], [-11.346, 4.647, 7.513], [-1.611, 4.647, 7.514], [-3.232, 1.862, 7.516], [-9.725, 1.862, 7.516], [-8.107, 4.682, 7.5], [-4.85, 4.682, 7.501], [-12.956, 1.858, 7.565], [-4.868, 2.8, 8.084], [-8.089, 2.8, 8.083], [-6.478, 0.01, 8.094], [-3.216, 5.598, 8.121], [-9.741, 5.598, 8.121], [-11.329, 2.798, 8.191], [-1.628, 2.798, 8.191], [-0.001, 5.58, 8.163], [-4.928, 2.808, 10.055], [-8.03, 2.808, 10.055], [-6.479, 0.02, 10.078], [-3.226, 5.588, 10.105], [-9.732, 5.588, 10.105], [-1.688, 2.74, 10.181], [-11.27, 2.74, 10.181], [-0.001, 5.541, 10.133], [-4.909, 4.664, 10.735], [-8.049, 4.664, 10.735], [-0.001, 1.816, 10.824], [-9.584, 1.842, 10.817], [-3.374, 1.842, 10.818], [-6.479, 1.841, 10.85], [-11.26, 4.628, 11.259], [-1.698, 4.628, 11.259], [-8.558, 0.472, 12.851], [-4.4, 0.472, 12.851], [-4.346, 3.303, 12.898], [-8.612, 3.303, 12.898], [-0.002, 0.406, 13.029], [-0.002, 3.258, 13.02], [-2.192, 1.874, 13.777], [-10.767, 1.874, 13.776], [-6.479, 1.931, 13.84], [-10.712, 4.743, 14.101], [-2.246, 4.743, 14.102], [-6.479, 4.8, 14.242], [-12.957, 1.239, 15.626], [-4.311, 1.06, 15.581], [-8.648, 1.06, 15.581], [-0.002, 4.04, 15.555], [-4.331, 3.845, 15.55], [-8.628, 3.845, 15.55], [-10.812, 2.837, 16.73], [-2.148, 2.837, 16.73], [-6.48, 2.748, 16.747], [-10.797, 0.123, 17.065], [-2.163, 0.123, 17.065], [-6.48, 0.06, 17.068], [-0.003, 4.312, 18.25], [-4.319, 4.298, 18.237], [-8.642, 4.298, 18.237], [-0.003, 1.494, 18.43], [-4.317, 1.482, 18.414], [-8.644, 1.482, 18.414], [-10.797, 2.897, 19.477], [-2.164, 2.897, 19.477], [-6.481, 2.892, 19.485], [-10.8, 5.591, 19.853], [-2.162, 5.591, 19.853], [-6.481, 5.589, 19.848], [-0.004, 1.047, 21.107], [-4.323, 1.051, 21.099], [-8.639, 1.051, 21.099], [-0.004, 3.858, 21.08], [-4.316, 3.862, 21.082], [-8.646, 3.862, 21.082], [-10.799, 2.152, 22.3], [-2.163, 2.152, 22.3], [-6.481, 2.154, 22.295], [-10.798, 4.854, 22.665], [-2.165, 4.854, 22.665], [-6.481, 4.855, 22.654], [-0.004, 0.664, 23.833], [-4.321, 0.667, 23.823], [-8.643, 0.667, 23.823], [-0.004, 3.471, 23.926], [-4.325, 3.472, 23.938], [-8.639, 3.472, 23.938], [-10.804, 2.046, 25.052], [-2.159, 2.046, 25.052], [-6.482, 2.05, 25.055], [-10.795, 4.946, 25.414], [-2.169, 4.946, 25.414], [-6.482, 4.954, 25.403], [-12.96, 1.062, 26.705], [-4.318, 1.073, 26.685], [-8.647, 1.073, 26.685], [-0.005, 3.863, 26.623], [-4.329, 3.865, 26.642], [-8.635, 3.865, 26.643], [-10.801, 2.795, 27.862], [-2.164, 2.795, 27.861], [-6.482, 2.818, 27.908], [-10.803, 0.086, 28.19], [-2.162, 0.086, 28.189], [-6.482, 0.102, 28.144]]}}], "notes_on_the_results": {"known_limit": "This design's search didn't favour stoichiometric faces.", "notes": ["the chemical potentials given are in the middle of the range that the two crystals allow; the search could add or remove atoms at those, as if from a reservoir, and the interface energy includes what that gained; had the two crystals been their only source, with pure elements left over, the same cells would give about 1.4 J/m², or less if those elements reacted in turn", "at electron barriers under 0.37 eV the Fermi level is inside r²SCAN's own conduction band, whose electrons may hold the barrier up"]}, "run_times": ["structure search with the learned potential PET-MAD (234 atoms): 845 s on 16 vCPUs (AMD EPYC).", "r²SCAN relaxation in our DFT code (234 atoms): 456 s on 16 vCPUs (AMD EPYC).", "r²SCAN single point in our DFT code (234 atoms): 413 s on 60 vCPUs (AMD EPYC)."]}